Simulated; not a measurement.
{"formula": "CdSiP2", "space_group": "I-42d", "property": "point defect", "of": {"defect": "In on Cd's site"}, "method": {"name": "r²SCAN supercell at one k-point, searched from several starting structures in PBEsol, corrected for its size, and set against HSE06's band edges, with the energies of the states that are stable or nearly so from a larger supercell of 96 atoms", "program": "VASP 6.6.1, with our DFT code for the band edges and the permittivity, and pydefect 0.10.1 for the correction", "known_error": "Twenty donors' levels were 0.15 eV from measured ones on average, but the seven deeper than 0.1 eV were 0.4 off and the worst 1.4; formation energies were 0.5 eV off for Schottky and Frenkel pairs, nearly all in halides, and a like calculation of neutral oxygen vacancies was 0.8 eV off; those tests had no larger supercell."}, "notes": ["Charges from +1 to −1 were calculated, in a supercell of 48 atoms whose images lie 10.4 Å apart. There, at one mean-value k-point, away from Γ, VASP relaxed ten defect structures with PBEsol, and then, with r²SCAN, the best at each charge that the defect held. A relaxation stops, often at its first step in the second functional, once it is predicted to gain under 4 meV more in the first or 8 meV in the second, and that gain is counted. One that runs out of steps may have up to 50 meV left. The size correction (after Kumagai and Oba) uses a static permittivity of 11.8 to 12.3 by axis.", "Only the nearest neighbours are listed, so longer bonds may be left out.", "The remaining notes are on the crystal's structure and ground state.", "The gap in r²SCAN is typically 20 to 30% too narrow, by our tests."], "caution": "Some of these results are doubtful; see the notes after them.", "structure": {"cell": {"a": 5.694, "c": 10.482}, "sites": [["Cd", "4a", 0, 0, 0], ["Si", "4b", 0, 0, 0.5], ["P", "8d", 0.2962, 0.25, 0.125]], "relaxed_in": "r²SCAN", "starting_structure": "a calculated one from the Open Quantum Materials Database"}, "values": {"host_band_gap_eV": 2.01, "stable_charges": [1, 0], "transition_levels": [{"charges": "+1/0", "above_valence_band_eV": 1.98, "below_conduction_band_eV": 0.03, "kind": "shallow donor"}], "formation_energy_with_fermi_level_at_valence_band_top_eV": {"+1": -1.0, "0": 0.98}, "formation_energy_with_fermi_level_in_mid_gap_eV": 0.01, "growth_for_these_energies": {"favours_the_defect": "most", "chemical_potentials_from_elements_at_0_K_eV": {"In": -0.39, "Cd": -0.43}, "in_equilibrium_with": ["solid SiP from the Materials Project", "solid InP from the Materials Project"]}}, "ground_state": {"method": "r²SCAN", "program": "our DFT code", "energy_above_hull_meV_per_atom": 0, "magnetic_order": "none"}, "notes_on_the_results": {"notes": ["Aligned by the mean electrostatic potential, HSE06's valence-band top lies 0.30 eV below r²SCAN's, and its conduction-band bottom 0.10 eV above r²SCAN's, whose gap is 1.61 eV with the supercell's settings. Unless it is said below, a deep level stays put while those edges move, so its depth changes by that edge's shift.", "With r²SCAN, VASP also relaxed the states that are stable or nearly so in a larger supercell, of 96 atoms whose images lie 13.2 Å apart, and corrected them likewise. That changed their energies by −0.01 eV at +1 and +0.18 eV at 0. The results include those changes, while the structures and any other state's energy are the first cell's. Counting from the valence-band top, the first cell alone gave (+1/0) shallow, about 0.033 eV from the conduction-band bottom by a hydrogen-like model.", "The level (+1/0) is shallow: no deeper state of its electron was found by a search that began in PBEsol, and a hydrogen-like model with a calculated band mass of 0.35 free-electron masses binds it by roughly 0.033 eV.", "At a charge of +1, it has 4 P at 2.56 Å, where Cd had 4 P at 2.57 Å.", "With the Fermi level at the valence-band top, the formation energy is 3.56 eV at a charge of −1. By these runs that charge is never stable, and in a larger cell the defect may not keep it.", "With the Fermi level less than 1.00 eV above the valence-band top its energy is below zero, so it would form until it had pushed the Fermi level back."]}, "run_times": {"this_property": ["Our DFT code, r²SCAN single point (8 atoms, 75 k-points): 7 s on 4 vCPUs (AMD EPYC).", "Our DFT code, HSE06 single point with band energies (8 atoms, 75 k-points, bands at 3 k-points): 36 s on 16 vCPUs (AMD EPYC).", "Our DFT code, r²SCAN single point with band energies (8 atoms, 5×5×5 k-mesh, bands at 4 k-points): 8 s on 4 vCPUs (AMD EPYC).", "Our DFT code, r²SCAN DFPT Γ-point phonons, permittivity and Born charges with their ground state (8 atoms, 5×5×5 k-mesh, further k-points of its own for the field's response): 20 s on 16 vCPUs (AMD EPYC).", "pydefect, finite-size charge corrections, 10 runs: 2 s each on 4 vCPUs (Intel Xeon), summing to 20 s.", "Its runs, timed or not, include those on the perfect crystal, and any on an element, but not those behind its hull of competing phases."]}}